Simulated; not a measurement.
{"formula": "TmAu", "space_group": "Pm-3m", "property": "relaxed structure and ground state", "method": {"name": "HSEsol", "program": "our DFT code", "in_general": "The crystal is relaxed with density functional theory in our DFT code, a plane-wave PAW code, using HSEsol, a hybrid of PBEsol with a quarter of exact exchange at short range, with spin. DFT starts from a learned potential's guess (PET-MAD or PET-OMat) where that lies near the starting structure, and from the starting structure too where the guess goes far. A few collinear magnetic orders are tried wherever a moment survives, and the relaxation keeps the starting symmetry unless such an order lowers it. All this is at 0 K, for perfectly ordered crystals, without zero-point energy, spin–orbit coupling, a Hubbard U or long-range dispersion forces. Here r²SCAN relaxes each crystal first and searches its magnetic orders. HSEsol then relaxes it again on a coarser k-mesh, and its energy is corrected to the usual mesh by the change that r²SCAN shows between the two. In HSE06, where we tested it, that leaves an error of about 2 meV per atom in an insulator, and up to 20 in a metal. Where both functionals give a crystal no moments and a gap of over 0.15 eV, and r²SCAN shows that the coarser mesh displaces its structure, that is corrected in the same way.", "caveats": ["Holding 4f in the core can leave false steps in formation energy against La and Lu, which keep it in the valence. We haven't measured them in HSEsol. A frozen 4f shell overstates the lanthanides' contraction. In our r²SCAN tests against measured cells, insulators' volumes were typically 2% too large with Pr or Nd and 1 to 2% too small with Dy to Tm, against 0.5% too large with Y, La or Lu.", "HSEsol keeps HSE06's screening length, which HSE06's authors chose partly by its agreement with 13 solids' measured band gaps.", "Our PAW files hold the 4f electrons of Tm in the core, as those of a trivalent ion, so its 4f moments and levels are left out unless a method treats that shell by name."]}, "notes": ["Tm is calculated as trivalent, with its 4f electrons held in the core, so their moment and levels are left out. Its PAW file is pslibrary's, regenerated by Quantum ESPRESSO 7.5's atomic code with an added f projector that was set by agreement with VASP.", "Holding 4f in the core can leave false steps in formation energy against La and Lu, which keep it in the valence. We haven't measured them in HSEsol. A frozen 4f shell overstates the lanthanides' contraction. In our r²SCAN tests against measured cells, insulators' volumes were typically 2% too large with Pr or Nd and 1 to 2% too small with Dy to Tm, against 0.5% too large with Y, La or Lu.", "HSEsol began from r²SCAN's result, and ran on a coarser k-mesh. Its energy is corrected to the usual mesh by the change that r²SCAN shows between the two, which in a metal leaves it uncertain by 5 to 20 meV per atom."], "values": {"volume_Å3_per_atom": 21.43, "density_g_per_cm3": 14.18, "formation_energy_eV_per_atom": -0.922, "band_gap_eV": 0.0, "magnetic_order_without_4f_moments": "none"}, "structure": {"cell": {"a": 3.5}, "sites": [["Tm", "1a", 0, 0, 0], ["Au", "1b", 0.5, 0.5, 0.5]], "relaxed_in": "HSEsol", "starting_structure": "a measured one from the Crystallography Open Database", "before_relaxation": {"space_group": "Pm-3m", "cell": {"a": 3.52}, "sites": [["Tm", "1a", 0, 0, 0], ["Au", "1b", 0.5, 0.5, 0.5]]}}, "measured": ["Measured at an unlisted temperature: a = 3.520 Å (McMasters et al., Journal of the Less Common Metals, 1971; COD 1510316). The relaxed volume is 1.7% smaller."], "notes_on_the_results": {"notes": ["Relaxed TmAu: space group Pm-3m, 2 atoms in the primitive cell, 21.43 Å³ per atom, 14.18 g/cm³", "Neighbours: Tm has 8 Au at 3.03 Å and 6 Tm at 3.50 Å. Au has 8 Tm at 3.03 Å and 6 Au at 3.50 Å.", "Formation energy: −0.922 eV per atom, from hcp Tm (space group P6_3/mmc, with weak ferromagnetic 5d moments in HSEsol) and fcc Au (space group Fm-3m).", "Magnetism: no moments. Tm's 4f moment is left out, since its 4f electrons are held in the core. No lower state with moments came from a search in r²SCAN.", "r²SCAN had relaxed the crystal to 21.82 Å³ per atom.", "Band gap (HSEsol): none, so it is a metal."]}, "run_times": {"this_calculation": ["Our DFT code, r²SCAN single point, 6 runs (2 atoms): from 5 s (11×11×11 k-mesh) to 8 s (5,324 k-points) on 4 vCPUs (Intel Xeon), summing to 39 s.", "Our DFT code, r²SCAN relaxation, 2 runs (2 atoms, 5 steps): 13 s (2,048 k-points) and 17 s (5,324 k-points) on 4 vCPUs (Intel Xeon).", "Our DFT code, HSEsol relaxation (2 atoms, 11×11×11 k-mesh, 4 steps): 2.6 min on 16 vCPUs (AMD EPYC).", "Together these used 46 vCPU-minutes."]}}